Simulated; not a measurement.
{"formula": "TlBiHgF6", "space_group": "P-31c", "property": "electric field gradients and quadrupole couplings", "method": {"name": "r²SCAN", "program": "dft", "known_error": "These runs use's own PAW data, which differ from the ground state's."}, "notes": ["Spin–orbit coupling is left out, which can move the gradients at and beside Tl, Bi and Hg. In our tests it moved some heavy elements' by next to nothing, and Bi's in Bi₂Se₃ by over half.", "We haven't compared a gradient at Tl and Hg with measurement, so the known error doesn't cover it."], "caution": "Some of these results are doubtful; see the notes after them.", "values": {"sites": {"Tl": {"Vzz_1e21_V_per_m2": 1.83, "asymmetry": 0.0}, "Bi": {"Vzz_1e21_V_per_m2": 13.3, "asymmetry": 0.0, "Vzz_axis": "along c", "isotope": "209Bi", "quadrupole_coupling_size_MHz": 135, "highest_NQR_line_MHz": 22.5}, "Hg": {"Vzz_1e21_V_per_m2": 11.4, "asymmetry": 0.0, "isotope": "201Hg", "quadrupole_coupling_size_MHz": 107, "highest_NQR_line_MHz": 53.5}, "F": {"Vzz_1e21_V_per_m2": 5.97, "asymmetry": 0.97}}}, "structure": {"cell": {"a": 6.288, "c": 10.696}, "sites": [["Tl", "2b", 0, 0, 0], ["Bi", "2c", "1/3", "2/3", 0.25], ["Hg", "2d", "2/3", "1/3", 0.25], ["F", "12i", 0.0054, 0.3754, 0.142]], "relaxed_in": "r²SCAN", "starting_structure": "a calculated one from the Alexandria database"}, "ground_state": {"method": "r²SCAN", "program": "dft", "energy_above_hull_meV_per_atom": 94, "magnetic_order": "none"}, "notes_on_the_results": {"notes": ["The gradients are for atoms at rest. Vzz is the tensor's principal value of largest size. A coupling is the size of eQVzz/h, for the isotope's tabulated quadrupole moment Q (Stone, IAEA, INDC(NDS)-0833, 2021, and for Bi arXiv:2503.19488).", "By Löwdin's projections in the DFT code, Bi's p orbital along the axis of Vzz holds 0.39 electrons, and the two across it 0.43 each on average. These counts move charge from anions to cations, so they compare only between sites with like neighbours, and to about 0.03 electron. In our tests an imbalance of under 0.2 electron followed the gradient poorly.", "Where the asymmetry is near 1, Vzz's sign and axis say little.", "The remaining notes are on the crystal's structure and ground state.", "Spin–orbit coupling narrows the gap in r²SCAN little, if at all. In our tests on such compounds of Pb, Bi or Po, that gap was typically 20 to 30% narrower than HSE06's, which may itself be too wide."]}, "run_times": {"this_property": ["r²SCAN single point with electric field gradients (18 atoms, 144 k-points): 30 s on 4 vCPUs (Intel Xeon).", "r²SCAN single point (18 atoms, 144 k-points): 35 s on 4 vCPUs (Intel Xeon).", "Together these used 4.3 vCPU-minutes."]}}